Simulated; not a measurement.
{"formula": "BaSr2Ga2", "space_group": "Cmc2_1", "property": "orbital make-up of the electronic states", "method": {"name": "r²SCAN+rVV10, with Löwdin's projections of the states", "program": "our DFT code", "known_error": "In our tests on 61 crystals, our DFT code and VASP agreed within 0.05 eV on a centre and 1 point on a share nine times in ten, but another choice of orbitals often changes a share by 10 to 60% of itself, and typically moves a centre by 0.1 eV, or by 0.3 for an early metal's d and 0.7 for a metal's p."}, "notes": ["Our DFT code projects the states on free atoms' orbitals, made orthogonal by Löwdin's method, and our own script averages over energy, so counts and shares are approximate.", "A shell's centre is the mean energy of the middle 80% of its filled states, over all its element's atoms, and its marks are the means around their 10% and 90% points. Its count includes its share of the bonds, so a formally empty shell has one too.", "Energies are from the Fermi level, and states are counted down to −17 eV. A shell may have gaps between its marks, so its centre is a mean and needn't be a level. Weight in a distant band can pull a mark far out, and the centre too.", "Densities of states are of both spins, and are converged to about 5%, except beside narrow peaks and in dips. Those at the Fermi level are averaged over about 0.1 eV, so beside a steep edge they take in its tail.", "The rest of the states lies in shells that aren't named, such as most elements' outer s, or in no orbital, as between the atoms. Most metals' empty p shells aren't projected on, so their neighbours' counts and shares take in part of that weight.", "The empty d shells of Ba and Sr are projected on for the shares, and not for the counts.", "The d shells of Ba and Sr are wide enough to take in part of the neighbours' states, so their weight at the Fermi level can be too high.", "These states are calculated without spin–orbit coupling, which would split Ba 5p."], "values": {"filled_shells": {"Ba 5p": {"electrons_per_atom": 6.0, "centre_eV": -14.2, "lower_mark_eV": -14.4, "upper_mark_eV": -14.1}, "Ga 4s": {"electrons_per_atom": 1.4, "centre_eV": -5.8, "lower_mark_eV": -7.6, "upper_mark_eV": -2.8}, "Ga 4p": {"electrons_per_atom": 2.9, "centre_eV": -1.5, "lower_mark_eV": -5.2, "upper_mark_eV": -0.3}}, "states_at_the_fermi_level_per_eV_per_atom": 0.55, "mean_states_per_eV_per_atom_in_ranges_from_the_fermi_level": {"−1.5 to 0 eV": 0.75, "−0.3 to 0 eV": 0.69, "0 to 0.3 eV": 0.77, "0 to 1.5 eV": 0.87}, "shares_at_the_fermi_level_percent": {"Ga 4p": 35, "Sr 4d": 32, "Ba 5d": 22, "Ga 4s": 1, "the rest": 10}, "states_at_the_fermi_level_per_eV_per_atom_of_its_element": {"Ba 5d": 0.6, "Sr 4d": 0.44, "Ga 4s": 0.012, "Ga 4p": 0.49}}, "structure": {"cell": {"a": 4.431, "b": 25.119, "c": 6.802}, "sites": [["Ba", "4a", 0, 0.104, 0], ["Sr", "4a", 0, 0.2704, 0.2258], ["Sr", "4a", 0, 0.4425, 1.0017], ["Ga", "4a", 0, 0.1539, 0.4787], ["Ga", "4a", 0, 0.327, 0.7734]], "relaxed_in": "r²SCAN+rVV10", "starting_structure": "a calculated one from the Alexandria database"}, "ground_state": {"method": "r²SCAN+rVV10", "program": "our DFT code", "energy_above_hull_meV_per_atom": null, "magnetic_order": "antiferromagnetic", "kind_of_order_is_decided_in_this_method": false}, "notes_on_the_results": {"notes": ["Within 1.5 eV of the Fermi level the density of states, per eV and atom and averaged over about 0.1 eV, is highest (1.01) at −0.55 eV. Within 1.5 eV of the Fermi level it is lowest (0.48) at the lower end of that range.", "The remaining notes are on the crystal's structure and ground state.", "The magnetic order is undecided, since the lowest states are too close to rank with confidence. The spin density's absolute value adds up to 1.29 μB per formula unit, and the moments within atomic spheres, without their signs, to 0.17. Before it's relaxed, this state lies 9.2 meV per atom below the one without spin. Another pattern of the spins is too close in energy to rank, so the pattern is in doubt, and with it the bands near the Fermi level. DFT often gives a metal weak moments that the real one lacks, so this one's may not be real.", "The lowest ferrimagnetic state lies 0.9 meV per atom above this one, with the full k-points and before either is relaxed.", "The energy above the hull has no value, since the competing phases weren't searched for spins that no one atom holds, which could lower them too. The crystal's state without spin lies at least 50 meV per atom above the hull, by our list of measured and predicted phases in the same method, and perhaps much more."]}, "run_times": {"this_property": ["Our DFT code, r²SCAN+rVV10 single point with density of states, 4 runs (20 atoms, 120 k-points, 450-point k-mesh for the density of states, spin-polarised): 13 to 17 min each on 16 vCPUs (Intel Xeon), summing to 60 min.", "Of these, the runs added for the analysis of the shells (methods run: r²SCAN+rVV10) used 7.9 vCPU-hours.", "Of these, the runs added for the analysis of the Fermi level (methods run: r²SCAN+rVV10) used 8.1 vCPU-hours.", "A calculation may also rest on runs that weren't added for it."]}}